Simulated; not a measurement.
{"formula": "Ba5RhAu2", "space_group": "C2/c", "property": "relaxed structure and formation energy", "method": {"name": "r²SCAN", "program": "dft", "known_error": "On alloys and other crystals with few anions or none in our tests, it missed measured formation enthalpies by 0.05 eV per atom and volumes by 1.5% on average. Its competing phases and elements may have used any of our builds. Put on one zero, their energies agreed within 0.13 meV per atom in nine of ten, but about one magnetic run in fifty ended in another state."}, "notes": ["A learned potential took the relaxation's first steps, and DFT finished it. No distortion of lower symmetry was looked for, except any that an order of spins or orbitals brings, so the crystal may be unstable against one.", "The values with spin–orbit coupling rest on a further run, with no atom moved. All the others leave it out.", "The hull is built from a list of measured and predicted phases of these elements, in the same method. Most of those were relaxed by a learned potential and then loosely by DFT, which in a few left the potential's cell as it was.", "In our tests the cohesive energies of 22 transition metals missed by 0.4 eV per atom on average, and a compound carries its elements' errors in proportion.", "The states at the Fermi level are averaged over about 0.1 eV.", "A label such as Ba1 counts that element's sites, in the structure's order.", "The formation energy is relative to bcc Ba, fcc Rh and fcc Au."], "structure": {"cell": {"a": 19.096, "b": 7.762, "c": 8.559, "beta": 97.09}, "sites": [["Ba", "4e", 0, 0.0723, 0.25], ["Ba", "8f", 0.1006, 0.3904, 0.9197], ["Ba", "8f", 0.213, 0.068, 0.304], ["Rh", "4c", 0.25, 0.25, 0], ["Au", "8f", 0.0974, 0.2082, 0.5699]], "relaxed_in": "r²SCAN", "before_relaxation": {"source": "a calculated one from the Alexandria database", "space_group": "C2/c", "cell": {"a": 19.29, "b": 7.804, "c": 8.667, "beta": 97.03}, "sites": [["Ba", "4e", 0, 0.0747, 0.25], ["Ba", "8f", 0.0999, 0.3921, 0.9203], ["Ba", "8f", 0.2129, 0.0734, 0.3058], ["Rh", "4c", 0.25, 0.25, 0], ["Au", "8f", 0.0983, 0.2058, 0.5723]]}}, "values": {"formation_energy_eV_per_atom": -0.483, "energy_above_hull_meV_per_atom": 28, "cohesive_energy_eV_per_atom": 3.29, "band_gap_eV": 0.0, "states_at_fermi_level_per_eV_per_atom": 0.7, "unenhanced_sommerfeld_coefficient_mJ_per_K2_per_mol_of_atoms": 1.66, "density_g_per_cm3": 6.24, "volume_Å3_per_atom": 39.34, "magnetic_order": "none", "formation_energy_with_spin_orbit_eV_per_atom": -0.479, "band_gap_with_spin_orbit_eV": 0.0, "states_at_fermi_level_with_spin_orbit_per_eV_per_atom": 0.69, "dimensions_of_bonding": 3, "is_polar": false, "nearest_neighbours_Å": {"Ba–Rh": 3.02, "Ba–Au": 3.29}, "neighbours": {"Ba1": "4 Au (2 at 3.29 and 2 at 3.36 Å) and 2 Ba at 4.04 Å", "Ba2": "1 Rh at 3.05 Å and 3 Au (1 at 3.30, 1 at 3.37 and 1 at 4.05 Å)", "Ba3": "2 Rh at 3.02 and 3.12 Å (141° apart), 3 Au (1 at 3.52, 1 at 3.53 and 1 at 4.04 Å) and 1 Ba at 4.04 Å", "Rh": "6 Ba (2 at 3.02, 2 at 3.05 and 2 at 3.12 Å) [octahedron]", "Au": "8 Ba (6 at 3.29 to 3.53 and 2 at 4.04 to 4.05 Å)"}, "lowest_mixture_of_other_formulas": [{"formula": "BaAu", "space_group": "Pnma", "share_of_atoms": 0.5, "formation_energy_eV_per_atom": -0.789, "structure_is_from": "the Materials Project"}, {"formula": "Ba3Rh", "space_group": "C2/m", "share_of_atoms": 0.5, "formation_energy_eV_per_atom": -0.224, "structure_is_by_analogy": true}], "energy_above_that_mixture_meV_per_atom": 23}, "notes_on_the_results": {"notes": ["The crystal lies 28 meV per atom above another structure of this formula, one built by analogy with a form of La₅RhAu₂, in space group Pbam. That structure has a formation energy of −0.512 eV per atom and 37.0 Å³ per atom, and is listed with 16 atoms in its primitive cell. On its own mesh of k-points, that structure's gap is zero in r²SCAN.", "No lower state came from starting with parallel spins."]}, "run_times": {"relaxation_and_ground_state": ["The learned potential PET-MAD, first guess at the structure, which DFT may not use (16 atoms): 17 s on 4 vCPUs (AMD EPYC).", "r²SCAN single point, 2 runs (16 atoms): 32 s (50 k-points, light settings) and 75 s (18 k-points, spin-polarised) on 4 vCPUs (Intel Xeon).", "r²SCAN single point, 2 runs (16 atoms, 50 k-points, spin-polarised, light settings): 22 to 23 s each on 16 vCPUs (Intel Xeon).", "r²SCAN relaxation, 2 runs (16 atoms): 41 s (162 k-points, 2 steps) and 72 s (72 k-points, 6 steps) on 16 vCPUs (Intel Xeon).", "r²SCAN single point with band energies (16 atoms, 72 k-points, bands at 130 k-points): 82 s on 16 vCPUs (Intel Xeon).", "r²SCAN single point with density of states (16 atoms, 36 k-points, 288-point k-mesh for the density of states): 32 s on 16 vCPUs (Intel Xeon).", "r²SCAN+SOC single point with density of states (16 atoms, 36 k-points, 288-point k-mesh for the density of states): 78 s on 16 vCPUs (Intel Xeon).", "Together these used 1.7 vCPU-hours."]}}